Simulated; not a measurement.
{"formula": "C5H6LiN3O3", "space_group": "P2_1/c", "property": "spin–orbit splittings at the band edges", "method": {"name": "r²SCAN with spin–orbit coupling", "program": "dft", "known_error": "In our tests on 11 semiconductors with no atom heavier than tellurium, r²SCAN's split-off energies were typically 5% under the measured ones (in Carrier and Wei, arXiv:cond-mat/0403409), while its gaps are usually too narrow, and its spin splittings have had only one test against measurement (Sakano et al., arXiv:1205.3005)."}, "notes": ["The bands, and so the gap, were made self-consistent with spin–orbit coupling, with no atom moved.", "The crystal has an inversion, which with time reversal keeps every level twofold, so no band's spins are split.", "Coordinates of k are in the reciprocal axes of the conventional cell.", "The remaining notes are on the crystal's structure and ground state.", "The gap in r²SCAN+rVV10 is typically 20 to 30% too narrow, by our tests."], "structure": {"cell": {"a": 14.225, "b": 3.459, "c": 13.005, "beta": 106.45}, "sites": [["Li", "4e", 0.0669, 0.105, 0.4407], ["C", "4e", 0.1624, 0.6446, 0.1479], ["C", "4e", 0.2465, 0.5359, 0.1052], ["C", "4e", 0.2907, 0.2113, 0.4618], ["C", "4e", 0.3475, 0.5777, 0.1635], ["C", "4e", 0.3886, 0.1737, 0.5189], ["O", "4e", 0.0604, 0.5936, 0.3522], ["O", "4e", 0.078, 0.5733, 0.088], ["O", "4e", 0.1805, 0.7022, 0.7397], ["N", "4e", 0.2211, 0.1068, 0.5065], ["N", "4e", 0.376, 0.7194, 0.2635], ["N", "4e", 0.4176, 0.033, 0.618], ["H", "4e", -0.0077, 0.6268, 0.3123], ["H", "4e", 0.1014, 0.6681, 0.3046], ["H", "4e", 0.2676, 0.1725, 0.8812], ["H", "4e", 0.3218, 0.6691, 0.791], ["H", "4e", 0.4455, 0.2605, 0.4827], ["H", "4e", 0.4472, 0.8021, 0.2964]], "relaxed_in": "r²SCAN+rVV10", "starting_structure": "a measured one from the Crystallography Open Database"}, "values": {"r²SCAN_gap_without_the_coupling_eV": 2.79, "r²SCAN_gap_with_the_coupling_eV": 2.79, "valence_top_at": "near k = (0.33, 0.17, 0)", "conduction_bottom_at": "zone-boundary point k = (0, 0.5, 0)", "valence_spin_splitting_meV": 0, "valence_spin_splitting_coefficient_α_eV_Å": 0, "conduction_spin_splitting_meV": 0, "conduction_spin_splitting_coefficient_α_eV_Å": 0}, "ground_state": {"method": "r²SCAN+rVV10", "program": "dft", "energy_above_hull_meV_per_atom": 141, "magnetic_order": "none"}, "notes_on_the_results": {"notes": ["Without the coupling, neither edge is a threefold level that lies clear of the other bands, so no split-off energy is given.", "The remaining notes are on the crystal's structure and ground state.", "Its volume ends 6% smaller than in the measured structure from which it began. The calculation leaves out thermal and zero-point expansion."]}, "run_times": {"this_property": ["r²SCAN single point, 2 runs (72 atoms): 12 s (20 k-points) and 20 s (72 k-points) on 16 vCPUs (AMD EPYC).", "r²SCAN single point with band energies, 3 runs (72 atoms, 20 k-points): from 12 s (bands at 8 k-points) to 25 s (bands at 50 k-points) on 16 vCPUs (AMD EPYC), summing to 57 s.", "r²SCAN+SOC single point with band energies (72 atoms, 20 k-points, with a search for the band edges over many further k-points): 31 s on 16 vCPUs (AMD EPYC).", "Together these used 32 vCPU-minutes."]}}